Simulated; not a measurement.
{"formula": "BiNi2SnO6", "space_group": "R3", "property": "refractive index and optical absorption", "method": {"name": "r²SCAN+U by independent particles, moved to HSE06's gap, without excitons, local fields, phonons or spin–orbit coupling", "program": "dft", "known_error": "We have no test on magnets, and in our tests on 54 other crystals with direct gaps over 1.2 eV, it missed the refractive index measured below the gap by 3% on average."}, "notes": ["HSE06 can hold up moments and open a false gap in a compound that is really a metal, as many with one d electron or a mixed valence are.", "The onsets share the error of HSE06's gap. In our tests on 44 magnetic insulators of 3d metals, HSE06 missed the measured gap, mostly an edge of absorption, by 0.7 eV on average, and was usually too wide.", "The remaining notes are on the crystal's structure and ground state.", "In our tests on oxides of divalent Mn or Ni, the gap in r²SCAN with a U was mostly too narrow, by up to 1.8 eV.", "r²SCAN+U can choose the wrong magnetic order, or give one to a crystal that really has none."], "caution": "Some of these results are doubtful; see the notes after them.", "values": {"refractive_index_at_long_wavelengths": 2.65, "electronic_permittivity": 7.04, "refractive_index_at_589_nm": 2.61, "refractive_index_at_589_nm_by_polarisation": {"across c": 2.83, "along c": 2.11}, "birefringence_at_long_wavelengths": 0.142, "birefringence_at_589_nm": 0.726, "abbe_number": null, "onset_of_direct_absorption_at_1_per_μm_eV": 1.16, "onset_above_band_gap_eV": 0.39, "onset_of_direct_absorption_at_10_per_μm_eV": 1.22, "direct_absorption_at_589_nm_per_μm": 11, "efficiency_of_an_ideal_solar_cell_0.5_μm_thick_by_direct_absorption_percent": 18.4}, "structure": {"cell": {"a": 5.344, "c": 14.21}, "sites": [["Bi", "3a", 0, 0, 0], ["Ni", "3a", 0, 0, 0.2099], ["Ni", "3a", 0, 0, 0.7147], ["Sn", "3a", 0, 0, 0.5077], ["O", "9b", 0.0272, 0.3552, 0.7819], ["O", "9b", 0.0644, 0.703, 0.2778]], "relaxed_in": "r²SCAN+U (U = 2.4 eV on Ni)", "starting_structure": "a calculated one from the Alexandria database"}, "ground_state": {"method": "r²SCAN+U", "program": "dft", "energy_above_hull_meV_per_atom": 66, "magnetic_order": "antiferromagnetic"}, "notes_on_the_results": {"notes": ["Every transition is moved up by 0.64 eV, which makes the least direct gap 1.16 eV, as in HSE06. The band gap in HSE06 is 0.77 eV, and without phonons nothing is absorbed between the two.", "The transition across r²SCAN+U's least direct gap is weak: its Kane energy 2|p|²/m is 0.48 eV, as a mean over polarisations (0.00 across c and 1.4 along c). No transition at that point up to 3.0 eV higher has a mean Kane energy of 1 eV. But absorption is strong just above that gap, so the transition across the least direct gap doesn't describe the edge.", "The polarisations' onsets lie close together: their spread, from where one reaches 1 per μm to where all do, is 0.01 eV.", "Up to 8 eV, the mean ε₂, smoothed by 0.1 eV, has 7 peaks, of which the lowest in energy and the most prominent are 6.7 at 1.3 eV, 4.0 at 2.0 eV, 3.5 at 2.8 eV and 5.1 at 6.6 eV.", "Light of 589 nm lies above the direct gap, so the index there is the real part of a complex one, which we haven't tested and which can change fast with the wavelength. The mean index doesn't rise from 656 nm to 486, where it is 3.05 and 2.40, so it has no Abbe number.", "Sunlight (AM1.5G) offers 56.3 mA/cm² above the band gap of 0.77 eV, of which a film 500 nm thick on a mirror, with no reflection at its front, absorbs 41.4 by direct transitions. With only the radiative loss of a perfect absorber with that gap, a film's efficiency would be 18.4%. With so indirect a gap a real film also absorbs with a phonon's help, as silicon does, and could be far more efficient. That is as uncertain as the absorption near the edge.", "The shift exceeds the gap that it corrects, so the strength of the absorption near the edge is uncertain. Where that absorption is strong, the index is uncertain too, even at long wavelengths. In a magnet one shift for all transitions is crude, and those within an ion's own shell, which colour many such crystals, are missing. If p, d or f levels of Bi form a band edge, spin–orbit coupling mixes them, which can brighten a weak or forbidden transition, though not one that parity forbids."]}, "run_times": {"this_property": ["HSE06 single point with band energies, 2 runs (20 atoms, 32 k-points, bands at 3 k-points, spin-polarised): 89 to 91 s each on 16 vCPUs (AMD EPYC).", "PBEsol+U single point, 2 runs (20 atoms, 16 k-points, spin-polarised): 8 s each on 4 vCPUs (AMD EPYC).", "PBEsol+U search for the lowest filling of the orbitals (20 atoms, 16 k-points, spin-polarised, light settings): 19 s on 4 vCPUs (AMD EPYC).", "r²SCAN+U single point with independent-particle optics (20 atoms, 400 k-points, 175 bands, k·p interpolation between the k-points, spin-polarised): 2.3 min on 16 vCPUs (AMD EPYC).", "r²SCAN+U single point with independent-particle optics (20 atoms, 400 k-points, 1 k-point for the optics, 46 empty bands, spin-polarised): 1.8 min on 16 vCPUs (AMD EPYC).", "Together these used 1.9 vCPU-hours."]}}